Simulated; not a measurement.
{"material": "amorphous Zr₅₃La₂₃Hf₁₂Ti₁₂ oxide", "nominal_atomic_percent": {"Hf": 4.16, "La": 7.97, "O": 65.34, "Ti": 4.16, "Zr": 18.37}, "how_its_cells_were_made": "The learned potential PET-MAD-S 1.6 cooled 6 melts of about 99 atoms (starting temperature 3600 to 4500 K) at 79 to 99 K/ps, with its pressure corrected to DFT's, to 45% of their starting temperature, and then to 300 K in a few ps. VASP, in r²SCAN+rVV10 without spin, then relaxed each glass's atoms and volume at 0 K. Springs kept the hot anions from pairing. So fast a quench leaves more disorder than a real glass has, and the composition may really crystallise or unmix.", "cell": "Number 6 of 6. One cell's values scatter about the glass's.", "atoms_in_the_cell": {"Hf": 4, "La": 8, "O": 66, "Ti": 5, "Zr": 18}, "structure": {"method": "A learned potential's quench, last relaxed in r²SCAN+rVV10 by our DFT code.", "cubic_cell_side_angstrom": 10.98, "positions_angstrom": {"Hf": [[5.99, 2.82, 1.87], [8.08, 10.35, 7.91], [6.24, 1.38, 5.31], [7.08, 5.36, 9.89]], "La": [[6.78, 6.86, 2.46], [9.97, 7.63, 8.06], [10.36, 5.48, 1.1], [5.22, 1.42, 9.21], [4.26, 9.05, 4.34], [8.67, 1.94, 10.7], [5.27, 8.46, 9.69], [10.47, 0.84, 3.0]], "O": [[10.97, 6.28, 9.8], [2.18, 8.74, 2.83], [1.82, 2.82, 4.79], [6.59, 10.51, 9.12], [2.49, 3.68, 9.96], [9.43, 8.15, 1.71], [7.59, 3.47, 9.18], [8.31, 0.01, 3.44], [1.43, 8.46, 8.46], [6.82, 8.85, 0.8], [10.63, 3.52, 10.05], [6.4, 2.08, 7.22], [4.43, 7.38, 2.48], [6.34, 4.41, 3.27], [7.95, 8.56, 6.81], [10.17, 10.12, 7.04], [4.51, 2.76, 4.99], [8.14, 2.89, 2.0], [10.48, 9.5, 4.03], [6.65, 9.13, 3.64], [6.76, 6.89, 8.6], [10.83, 1.25, 5.51], [8.94, 9.11, 9.51], [0.44, 6.71, 3.36], [10.18, 3.13, 3.79], [2.64, 9.09, 10.81], [8.97, 5.37, 8.0], [0.71, 0.94, 9.42], [2.84, 0.74, 10.76], [8.99, 1.01, 8.55], [4.05, 3.34, 1.53], [7.51, 10.89, 5.99], [1.24, 3.98, 1.61], [2.4, 8.29, 5.72], [6.57, 4.99, 6.34], [4.64, 0.15, 5.56], [6.29, 1.21, 0.63], [8.37, 7.32, 4.65], [6.04, 1.32, 3.26], [7.74, 2.87, 5.1], [3.54, 6.88, 9.16], [8.56, 10.76, 0.9], [1.57, 5.6, 7.9], [2.85, 6.01, 0.56], [10.58, 1.8, 0.94], [8.29, 6.0, 0.26], [4.85, 7.97, 7.0], [9.76, 3.0, 7.07], [4.81, 4.2, 8.97], [1.7, 0.03, 7.11], [10.78, 7.71, 5.89], [10.54, 4.99, 5.63], [5.56, 6.32, 10.94], [5.54, 6.76, 4.74], [2.03, 1.43, 2.09], [1.1, 3.04, 7.36], [0.89, 7.39, 1.05], [4.53, 10.32, 2.16], [3.24, 5.11, 3.61], [4.03, 10.36, 8.7], [8.98, 5.42, 3.17], [3.53, 2.03, 7.6], [2.1, 10.8, 4.55], [6.19, 3.94, 0.24], [0.52, 10.14, 1.5], [3.73, 5.28, 6.5]], "Ti": [[0.22, 8.61, 2.36], [10.13, 6.47, 4.65], [8.57, 9.09, 0.34], [0.05, 3.13, 5.44], [8.38, 3.75, 3.55]], "Zr": [[6.59, 7.04, 6.54], [8.38, 9.42, 4.74], [1.79, 7.24, 10.16], [1.29, 2.26, 0.04], [4.25, 4.72, 10.84], [2.68, 10.48, 1.49], [10.78, 1.14, 7.6], [3.02, 3.92, 7.96], [2.98, 7.07, 7.19], [4.94, 4.8, 4.86], [6.69, 10.69, 2.11], [2.2, 10.41, 9.16], [2.49, 3.28, 2.89], [10.81, 4.51, 8.37], [0.85, 9.62, 5.71], [2.61, 6.73, 2.42], [2.97, 1.23, 5.77], [7.79, 3.58, 7.17]]}}, "density": {"method": "The volume that VASP's r²SCAN+rVV10 gave after the learned potential's quench.", "known_error": "It was 4% from the measured density (root mean square) in 45 oxide glasses and dense films.", "g_per_cm3": 5.97}, "thermal_conductivity": {"method": "Calculated by the harmonic theory of Allen and Feldman, in r²SCAN+rVV10 without spin, by our plane-wave PAW DFT code. That relaxed the cell's atoms again at its volume, to 0.003 eV/Å, and found its force constants by perturbation theory, at 500 eV and Γ. They were interpolated to 4×4×4 wavevectors, with the long-ranged forces of the Born charges. A mode's diffusivity sums its couplings to the others by the heat flux, and we gave that sum's delta function a Gaussian's standard deviation of 1 meV, which is four spacings of the lower half of the modes. The modes have Bose–Einstein statistics, and the structure is frozen at every temperature. Anharmonicity, the long free paths of sound waves, any electrons' heat and a film's interfaces are left out.", "known_error": "It usually reads low, and it failed its check on films. For about 55 bulk oxide glasses at room temperature, it gave a median 0.8 of the measured value, and 0.65 to 1.1 for eight in ten. About a quarter of those were measured as diffusivities, which we multiplied by our own heat capacities. For 19 oxide and nitride films the median was 0.8 too, but that range was 0.5 to 1.6, and it predicted the changes between one laboratory's films no better than assuming none. In–Zn and In–Ga–Zn oxides read 0.45 to 0.75, and no oxide of Hf or Zr could be checked. Other temperatures are nearly unchecked, and the cold values can be much lower still, as Si₃N₄'s was at 100 K.", "cautions": ["Some of these results are doubtful; see the notes after them."], "at_300_k_w_per_m_k": 0.925, "along_x_y_and_z_at_300_k_w_per_m_k": [0.937, 0.899, 0.938], "by_temperature_w_per_m_k": {"100 K": 0.466, "150 K": 0.644, "200 K": 0.772, "250 K": 0.862, "300 K": 0.925, "400 K": 1.0, "500 K": 1.05, "600 K": 1.07}, "notes_on_the_results": {"cautions": ["In this cell, some interpolated modes away from Γ are imaginary, and are left out."]}}, "dielectric_response": {"method": "Perturbation theory in r²SCAN+rVV10 by our DFT code, on a shifted 2×2×2 mesh, with the ions' part from the harmonic modes at Γ. One soft mode can dominate that part in a cell.", "known_error": "These weren't themselves checked against measurements. In 356 oxide cells both constants were a median 2% above those of a method in VASP, whose static constant erred by about 25% against measured oxides. That one was 1.6 to 1.8 times too high for five of nine films with much La or Zr, and only 0.4 to 0.6 of the four highest measured constants, those of Nb₂O₅, SrTa₂O₆, LaLuO₃ and a bismuth borate.", "electronic_dielectric_constant": 4.63, "static_dielectric_constant": 27.2, "mean_born_charges_e": {"Hf": 5.11, "La": 4.43, "O": -2.59, "Ti": 4.79, "Zr": 5.07}}, "run_times": ["r²SCAN+rVV10 relaxation, perturbation theory with a field and Allen–Feldman sums in our DFT code (101 atoms): 655 s on 16 vCPUs (AMD EPYC)."]}